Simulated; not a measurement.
{"formula": "PbPdF4", "space_group": "I4/mcm", "property": "infrared spectrum", "method": {"name": "r²SCAN, from the harmonic vibrations at Γ and the Born charges", "program": "dft", "known_error": "In our tests of r²SCAN on 200 measured infrared and Raman lines of 41 crystals, half of the frequencies were within 1.6% and nine in ten within 7%, soft ones worst, but no intensity was compared with a measurement."}, "notes": ["By symmetry, the optical modes are 2A1g + B1g + 2B2g + 4Eg, seen in Raman spectra alone; 3A2u + 5Eu, seen in infrared spectra alone; and A1u + 2A2g + 3B1u + B2u, seen in neither.", "Only a few kinds of bond are examined in naming a mode's motion, so it may also stretch others.", "The lines are at their harmonic, transverse frequencies. Stability away from Γ wasn't calculated. Intensities are areas, averaged over directions and for a mole of the formula as it's written. A relative one has the largest as 100, and is null where symmetry forbids the line. Brackets give the direction of the field that is absorbed. Only the main shares of the kinetic energy are given.", "The values leave out spin–orbit coupling.", "The remaining notes are on the crystal's structure and ground state.", "Without spin–orbit coupling, the gap in r²SCAN of a compound of Pb, Bi or Po can be far wider than the real one, as it is in PbTe and Bi₂Te₃.", "With spin–orbit coupling a gap in r²SCAN is usually too narrow, so it needn't be nearer the real one than the gap without."], "structure": {"cell": {"a": 5.897, "c": 10.783}, "sites": [["Pb", "4a", 0, 0, 0.25], ["Pd", "4d", 0, 0.5, 0], ["F", "16l", 0.1686, 0.6686, 0.1301]], "relaxed_in": "r²SCAN", "starting_structure": "a calculated one from the Materials Project"}, "values": {"infrared_active_lines": 8, "strongest_line_cm-1": 456, "its_intensity_km_per_mol": 555, "total_intensity_km_per_mol": 1614, "highest_polar_longitudinal_frequency_cm-1": 543, "lines": [{"frequency_cm-1": 48, "symmetry": "A2g", "relative_intensity": null, "raman_active": false, "kinetic_energy": "Pb 82%, F 18%"}, {"frequency_cm-1": 79, "symmetry": "Eu (⊥ c)", "relative_intensity": 38, "raman_active": false, "kinetic_energy": "Pd 44%, Pb 41%, F 15%", "motion": "shifts PdF₄ groups"}, {"frequency_cm-1": 86, "symmetry": "Eg", "relative_intensity": null, "raman_active": true, "kinetic_energy": "F 70%, Pb 30%", "motion": "turns PdF₄ groups"}, {"frequency_cm-1": 94, "symmetry": "Eu (⊥ c)", "relative_intensity": 1, "raman_active": false, "kinetic_energy": "Pd 60%, F 34%", "motion": "shifts PdF₄ groups"}, {"frequency_cm-1": 97, "symmetry": "B1u", "relative_intensity": null, "raman_active": false, "kinetic_energy": "Pd 62%, F 38%", "motion": "shifts PdF₄ groups"}, {"frequency_cm-1": 103, "symmetry": "Eg", "relative_intensity": null, "raman_active": true, "kinetic_energy": "Pb 70%, F 30%"}, {"frequency_cm-1": 104, "symmetry": "A2g", "relative_intensity": null, "raman_active": false, "kinetic_energy": "F 82%, Pb 18%", "motion": "turns PdF₄ groups"}, {"frequency_cm-1": 123, "symmetry": "A2u (∥ c)", "relative_intensity": 18, "raman_active": false, "kinetic_energy": "Pb 47%, Pd 29%, F 24%"}, {"frequency_cm-1": 173, "symmetry": "B1g", "relative_intensity": null, "raman_active": true, "kinetic_energy": "F 100%", "motion": "turns PdF₄ groups"}, {"frequency_cm-1": 187, "symmetry": "Eg", "relative_intensity": null, "raman_active": true, "kinetic_energy": "F 100%", "motion": "turns PdF₄ groups"}, {"frequency_cm-1": 195, "symmetry": "B2g", "relative_intensity": null, "raman_active": true, "kinetic_energy": "F 100%", "motion": "bends PdF₄ groups"}, {"frequency_cm-1": 208, "symmetry": "A2u (∥ c)", "relative_intensity": 0, "raman_active": false, "kinetic_energy": "F 88%", "motion": "bends PdF₄ groups"}, {"frequency_cm-1": 212, "symmetry": "A1g", "relative_intensity": null, "raman_active": true, "kinetic_energy": "F 100%", "motion": "bends PdF₄ groups"}, {"frequency_cm-1": 222, "symmetry": "Eu (⊥ c)", "relative_intensity": 0, "raman_active": false, "kinetic_energy": "F 87%", "motion": "bends PdF₄ groups"}, {"frequency_cm-1": 225, "symmetry": "B2u", "relative_intensity": null, "raman_active": false, "kinetic_energy": "F 100%", "motion": "bends PdF₄ groups"}, {"frequency_cm-1": 233, "symmetry": "Eu (⊥ c)", "relative_intensity": 60, "raman_active": false, "kinetic_energy": "F 73%, Pd 27%", "motion": "bends PdF₄ groups"}, {"frequency_cm-1": 241, "symmetry": "B1u", "relative_intensity": null, "raman_active": false, "kinetic_energy": "F 91%", "motion": "bends PdF₄ groups"}, {"frequency_cm-1": 306, "symmetry": "A1u", "relative_intensity": null, "raman_active": false, "kinetic_energy": "F 100%", "motion": "bends PdF₄ groups"}, {"frequency_cm-1": 398, "symmetry": "Eg", "relative_intensity": null, "raman_active": true, "kinetic_energy": "F 100%", "motion": "stretches Pd–F antisymmetrically"}, {"frequency_cm-1": 456, "symmetry": "A2u (∥ c)", "relative_intensity": 100, "raman_active": false, "kinetic_energy": "F 68%, Pd 32%", "motion": "stretches Pd–F antisymmetrically"}, {"frequency_cm-1": 467, "symmetry": "B1u", "relative_intensity": null, "raman_active": false, "kinetic_energy": "F 71%, Pd 29%", "motion": "stretches Pd–F antisymmetrically"}, {"frequency_cm-1": 469, "symmetry": "Eu (⊥ c)", "relative_intensity": 74, "raman_active": false, "kinetic_energy": "F 71%, Pd 29%", "motion": "stretches Pd–F antisymmetrically"}, {"frequency_cm-1": 494, "symmetry": "B2g", "relative_intensity": null, "raman_active": true, "kinetic_energy": "F 100%", "motion": "stretches Pd–F symmetrically"}, {"frequency_cm-1": 495, "symmetry": "A1g", "relative_intensity": null, "raman_active": true, "kinetic_energy": "F 100%", "motion": "stretches Pd–F symmetrically"}]}, "ground_state": {"method": "r²SCAN", "program": "dft", "energy_above_hull_meV_per_atom": 0, "magnetic_order": "none"}, "notes_on_the_results": {"notes": ["The Born charges, as means over directions and each element's atoms, are 3.37 for Pb, 1.89 for Pd and −1.31 for F. A line's dipole needn't follow from the mean Born charges, since their principal values run from 0.35 to 2.71 for Pd and from −2.10 to −0.52 for F."]}, "run_times": {"this_property": ["r²SCAN DFPT Γ-point phonons, permittivity and Born charges with their ground state (12 atoms, 75 k-points, further k-points of its own for the field's response): 38 s on 16 vCPUs (Intel Xeon)."]}}